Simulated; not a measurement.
{"formula": "Cs6AlAs3", "space_group": "P2_1/m", "property": "relaxed structure and formation energy", "method": {"name": "r²SCAN+rVV10", "program": "dft"}, "notes": ["A learned potential took the relaxation's first steps, and DFT finished it. No distortion of lower symmetry was looked for, except any that an order of spins or orbitals brings, so the crystal may be unstable against one.", "The hull is built from a list of measured and predicted phases of these elements, in the same method. Most of those were relaxed by a learned potential and then loosely by DFT, which in a few left the potential's cell as it was.", "A label such as Cs1 counts that element's sites, in the structure's order.", "The formation energy is relative to bcc Cs, fcc Al and grey As.", "Our list of phases has no other structure of this formula, so none was compared.", "The gap in r²SCAN+rVV10 is typically 20 to 30% too narrow, by our tests."], "values": {"formation_energy_eV_per_atom": -0.641, "energy_above_hull_meV_per_atom": 0, "cohesive_energy_eV_per_atom": 2.4, "band_gap_eV": 1.15, "gap_is_direct": false, "least_direct_gap_eV": 1.23, "density_g_per_cm3": 4.64, "volume_Å3_per_atom": 37.51, "magnetic_order": "none", "dimensions_of_bonding": 3, "is_polar": false, "nearest_neighbours_Å": {"Al–As": 2.42, "Cs–As": 3.61, "Cs–Cs": 3.61}, "neighbours": {"Cs1 and Cs2": "6 Cs at 3.61 to 4.42 Å, 6 As at 3.75 to 4.10 Å and 3 Al at 4.01 to 4.38 Å [distorted CsAs₆ trigonal prism]", "Cs3": "4 As (1 at 3.61, 2 at 3.68 and 1 at 3.80 Å) and 8 Cs at 3.74 to 4.32 Å", "Cs4": "7 Cs at 3.70 to 4.13 Å, 5 As (1 at 3.72, 2 at 3.86 and 2 at 3.91 Å) and 2 Al at 3.79 Å", "Cs5": "7 Cs at 3.70 to 4.22 Å and 5 As at 3.71 to 4.02 Å [distorted CsAs₅ trigonal bipyramid]", "Cs6": "4 As (2 at 3.64, 1 at 3.73 and 1 at 4.04 Å) and 7 Cs at 3.73 to 4.13 Å", "Al": "3 As (1 at 2.42, 1 at 2.43 and 1 at 2.47 Å) and 6 Cs (2 at 3.79, 2 at 4.01 and 2 at 4.05 Å) [AlAs₃ trigonal plane]", "As1, As2 and As3": "1 Al at 2.42 to 2.47 Å and 10 Cs at 3.61 to 4.10 Å"}, "lowest_mixture_of_other_formulas": [{"formula": "Cs3AlAs2", "space_group": "P2_1/c", "share_of_atoms": 0.6, "formation_energy_eV_per_atom": -0.688, "structure_is_from": "the Materials Project"}, {"formula": "Cs3As", "space_group": "P6_3cm", "share_of_atoms": 0.4, "formation_energy_eV_per_atom": -0.464, "structure_is_from": "the Materials Project"}], "energy_above_that_mixture_meV_per_atom": -42}, "structure": {"cell": {"a": 10.245, "b": 6.253, "c": 11.94, "beta": 101.23}, "sites": [["Cs", "2e", 0.042, 0.25, 0.077], ["Cs", "2e", 0.0549, 0.25, 0.4491], ["Cs", "2e", 0.3696, 0.25, 0.983], ["Cs", "2e", 0.3864, 0.25, 0.3238], ["Cs", "2e", 0.4009, 0.25, 0.6356], ["Cs", "2e", 0.7476, 0.25, 0.2183], ["Al", "2e", 0.8272, 0.25, 0.7222], ["As", "2e", 0.0682, 0.25, 0.7677], ["As", "2e", 0.695, 0.25, 0.8743], ["As", "2e", 0.7144, 0.25, 0.5235]], "relaxed_in": "r²SCAN+rVV10", "before_relaxation": {"source": "a guess, made by putting other elements into another crystal's structure, and relaxing or resizing it with learned potentials", "space_group": "P2_1/m", "cell": {"a": 10.424, "b": 6.272, "c": 12.078, "beta": 101.25}, "sites": [["Cs", "2e", 0.0356, 0.25, 0.0766], ["Cs", "2e", 0.0572, 0.25, 0.4517], ["Cs", "2e", 0.3625, 0.25, 0.9792], ["Cs", "2e", 0.3842, 0.25, 0.3224], ["Cs", "2e", 0.4062, 0.25, 0.634], ["Cs", "2e", 0.748, 0.25, 0.2254], ["Al", "2e", 0.826, 0.25, 0.7216], ["As", "2e", 0.0635, 0.25, 0.7662], ["As", "2e", 0.6958, 0.25, 0.8725], ["As", "2e", 0.7145, 0.25, 0.5241]]}}, "notes_on_the_results": {"notes": ["The relaxed crystal is itself among the listed phases, one built by analogy with a form of Cs₆InAs₃.", "No moments survive from a start with parallel spins.", "The band gap is indirect, from the zone-boundary point k = (0.5, 0, 0) to Γ. The least direct gap lies at Γ. Here k is in the reciprocal axes of the conventional cell."], "on_the_method": {"known_error": "On compounds with a large volume per atom in our tests, it missed measured formation enthalpies by 0.06 eV per atom and volumes by 1.7% on average. Its competing phases and elements may have used any of our builds. Put on one zero, their energies agreed within 0.13 meV per atom in nine of ten, but about one magnetic run in fifty ended in another state."}}, "run_times": {"relaxation_and_ground_state": ["The learned potential PET-MAD, first guess at the structure, which DFT may not use (20 atoms): 11 s on 4 vCPUs (AMD EPYC).", "r²SCAN+rVV10 single point (20 atoms, 18 k-points, spin-polarised): 23 s on 16 vCPUs (Intel Xeon).", "r²SCAN+rVV10 relaxation, 2 runs (20 atoms): 21 s (54 k-points, 2 steps) and 27 s (18 k-points, 7 steps) on 16 vCPUs (Intel Xeon).", "r²SCAN+rVV10 single point with band energies, 2 runs (20 atoms, 18 k-points): 25 s (bands at 21 k-points) and 26 s (bands at 47 k-points) on 16 vCPUs (Intel Xeon).", "Together these used 33 vCPU-minutes."]}}